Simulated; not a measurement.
{"material": "amorphous As₂₆Ge₂₀Se₅₄", "nominal_atomic_percent": {"As": 26.0, "Ge": 20.0, "Se": 54.0}, "how_its_cells_were_made": "A learned potential (a NEP) cooled 6 melts of about 100 atoms (starting temperature 1200 K) at 0.7 K/ps, under 0.3 GPa, and another, PET-MAD, annealed them. VASP, in r²SCAN+rVV10 without spin, then relaxed each glass's atoms and volume at 0 K. The melts were cooled under a load, which was chosen to bring six trial glasses near their measured densities. So fast a quench leaves more disorder than a real glass has, and the composition may really crystallise or unmix.", "cell": "Number 2 of 6. One cell's values scatter about the glass's.", "atoms_in_the_cell": {"As": 26, "Ge": 20, "Se": 54}, "structure": {"method": "A learned potential's quench, last relaxed in r²SCAN+rVV10 by our DFT code.", "cubic_cell_side_angstrom": 14.36, "positions_angstrom": {"As": [[13.33, 9.89, 5.41], [6.87, 8.13, 2.26], [2.52, 7.71, 6.97], [5.88, 1.09, 13.95], [12.04, 10.6, 7.37], [1.76, 8.14, 12.14], [9.27, 0.08, 9.32], [2.08, 6.18, 5.03], [9.71, 6.08, 10.3], [11.95, 8.01, 14.18], [7.84, 7.45, 12.54], [1.08, 11.08, 6.23], [14.18, 11.42, 8.39], [12.99, 8.28, 2.04], [10.72, 10.14, 13.66], [11.54, 5.17, 8.98], [9.35, 9.11, 5.58], [9.78, 6.98, 0.67], [3.58, 1.85, 2.35], [11.87, 10.2, 11.44], [11.25, 3.57, 5.56], [10.37, 0.68, 1.8], [5.73, 0.57, 2.01], [12.41, 2.38, 7.48], [12.18, 12.58, 10.68], [4.61, 13.84, 9.89]], "Ge": [[13.03, 10.77, 2.1], [6.29, 5.78, 13.6], [0.38, 4.69, 6.07], [1.59, 9.89, 0.73], [5.62, 5.38, 10.21], [8.45, 7.4, 4.01], [3.6, 12.93, 13.37], [5.39, 6.37, 5.27], [9.93, 8.23, 9.11], [12.81, 2.67, 3.93], [1.9, 6.37, 8.95], [7.41, 13.69, 6.51], [13.97, 13.71, 7.54], [13.3, 2.58, 0.47], [1.66, 1.96, 13.65], [1.29, 13.94, 10.67], [4.72, 8.93, 13.44], [6.46, 2.1, 8.49], [8.64, 3.46, 0.77], [7.78, 10.81, 4.71]], "Se": [[7.56, 5.5, 5.12], [10.83, 2.89, 9.22], [0.46, 1.05, 8.99], [4.21, 6.74, 14.17], [9.36, 2.64, 2.85], [3.69, 9.4, 11.4], [12.08, 8.32, 8.1], [0.55, 8.04, 10.08], [7.81, 1.66, 6.57], [2.74, 12.41, 9.53], [0.89, 11.59, 2.2], [4.88, 7.57, 7.32], [13.07, 4.22, 2.15], [11.95, 6.0, 11.18], [0.57, 2.53, 5.09], [12.04, 11.41, 4.13], [8.14, 8.44, 7.52], [8.74, 12.98, 4.68], [7.5, 1.3, 10.47], [0.42, 0.85, 1.06], [11.82, 11.92, 0.45], [3.61, 13.86, 1.61], [6.72, 4.72, 1.33], [14.32, 3.57, 12.95], [10.19, 4.84, 13.95], [6.56, 4.47, 8.25], [10.12, 13.6, 11.45], [0.94, 7.79, 1.62], [5.18, 13.13, 5.92], [6.22, 4.02, 12.03], [4.24, 1.36, 8.33], [7.52, 10.44, 2.37], [3.84, 4.58, 5.21], [0.9, 13.37, 5.56], [5.75, 10.85, 6.01], [3.93, 10.31, 0.87], [10.34, 6.44, 2.94], [3.37, 3.26, 0.47], [6.04, 13.15, 13.25], [9.68, 10.17, 10.45], [11.33, 1.51, 14.1], [0.54, 10.1, 12.97], [3.28, 5.39, 10.64], [4.85, 7.94, 3.58], [12.58, 5.58, 5.57], [8.28, 1.5, 13.8], [8.08, 12.5, 8.45], [11.78, 0.14, 6.95], [12.26, 0.45, 3.3], [7.0, 9.51, 13.38], [3.13, 0.77, 11.83], [6.62, 7.53, 10.42], [13.86, 13.44, 12.23], [0.61, 4.46, 8.42]]}}, "density": {"method": "The volume that VASP's r²SCAN+rVV10 gave after the learned potential's quench.", "known_error": "It was about 4% under the measured density in 32 chalcogenide glasses and films.", "g_per_cm3": 4.3}, "thermal_conductivity": {"method": "Calculated by the harmonic theory of Allen and Feldman, in r²SCAN+rVV10 without spin, by our plane-wave PAW DFT code. That relaxed the cell's atoms again at its volume, to 0.003 eV/Å, and found its force constants by perturbation theory, at 300 eV and Γ. They were interpolated to 4×4×4 wavevectors, with the long-ranged forces of the Born charges. A mode's diffusivity sums its couplings to the others by the heat flux, and we gave that sum's delta function a Gaussian's standard deviation of 0.41 meV, which is four spacings of the lower half of the modes. The modes have Bose–Einstein statistics, and the structure is frozen at every temperature. Anharmonicity, the long free paths of sound waves, any electrons' heat and a film's interfaces are left out.", "known_error": "It usually reads low, and it failed its check on changes. For about 35 chalcogenide glasses and films at room temperature, it gave a median of about 0.75 of the measured value, and 0.6 to 1.15 for eight in ten. Most bulk selenides read about 0.7, as did Ge₂Sb₂Te₅, the best-measured film, while one laboratory's films and two Te-rich glasses mostly read high. It followed the changes among bulk Ge–Ga–Se glasses, but among like tellurides it did worse than assuming none. Other temperatures are unchecked, and many such glasses soften or crystallise below 600 K.", "at_300_k_w_per_m_k": 0.136, "along_x_y_and_z_at_300_k_w_per_m_k": [0.145, 0.127, 0.135], "by_temperature_w_per_m_k": {"100 K": 0.12, "150 K": 0.129, "200 K": 0.133, "250 K": 0.135, "300 K": 0.136, "400 K": 0.137, "500 K": 0.138, "600 K": 0.138}}, "dielectric_response": {"method": "Perturbation theory in r²SCAN+rVV10 by our DFT code, on one shifted k-point, with the ions' part from the harmonic modes at Γ. One soft mode can dominate that part in a cell.", "known_error": "These weren't checked against measurements, and defect levels in a quenched cell's gap can inflate them. In 99 chalcogenide cells the electronic constant was a median 6% above that of a method in VASP, and the static one 9%.", "electronic_dielectric_constant": 7.12, "static_dielectric_constant": 9.57, "mean_born_charges_e": {"As": 0.75, "Ge": 2.26, "Se": -1.2}}, "run_times": ["r²SCAN+rVV10 relaxation, perturbation theory with a field and Allen–Feldman sums in our DFT code (100 atoms): 1,019 s on 16 vCPUs (AMD EPYC)."]}